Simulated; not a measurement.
{"step": "H2* + Cl* → HCl* + H*", "covered_by": "Cl*, 6 in the cell, or 5.7 a nm²", "face": "δ-Ni₂Si(100)", "about": "Part of a network of reactions for the thermal atomic layer deposition of Ni2Si on itself. The slab was cut from the crystal at rev-vdW-DF2's lattice (a = 5.016, b = 3.715, c = 7.040 Å), and is 6.9 Å thick, with its lowest 44% of atoms held and Ni outermost. In rev-vdW-DF2 it had the lowest surface energy, by only 1 to 3%, of 57 endings of 9 low-index faces that aren't polar, each in its smallest cell, at chemical potentials midway between those of the film's equilibria with its two neighbouring solids. In rev-vdW-DF2's tests of this slab with Cl, CO and an adatom, a finer k-mesh than the energies' moved an energy of adsorption by up to 0.007 eV (0.5%), a wider cell (where the site was the same) by 0.009 eV (0.7%), and more held layers by 0.07 eV (5.0%), where the percentages are of those energies' mean size. The film is taken to be this form of the crystal, though it may grow in another, or be amorphous.", "method": "Plane-wave PAW DFT in our DFT code. rev-vdW-DF2 made the structures and vibrations, from starts that learned potentials proposed, and r²SCAN+rVV10, optB88-vdW and RPBE are single points on those structures. optB88-vdW is close kin to rev-vdW-DF2, so their agreement shows little. RPBE has no dispersion, so it binds large fragments too weakly, to the slab and to each other. A star marks what is adsorbed. Energies are electronic, with no zero-point energy unless they say so. PET-MAD ran with D3 dispersion. The slab is Ni48Si24, with its lowest 32 atoms held, in a cell of 1.05 nm² by 22.5 Å, with a dipole correction. Its k-mesh is 2×2 shifted for structures and 3×3 for energies, which are extrapolated from a Gaussian smearing of 0.2 eV. Each energy had a search for lower electronic states. rev-vdW-DF2's also tested for a magnet, and the other methods have spin only where it found one. In a bond or a structure the slab's atoms are marked (s) and the layer's (l), and z is from the slab's highest atom under the layer alone. Atoms count as bonded within 1.22 times the sum of their covalent radii plus 0.1 Å, and hollows of different stacking aren't told apart. Wavenumbers are with the slab held still, so by the reduced mass the stretch of a bond to one of its atoms is too low, by up to about half where that atom is much the lighter. The layer is held still too, so the stretch of a heavy atom's bond to one of its light atoms can be several times too low. The layer's copies are spectators, and whatever the equation names is added to them. Every structure has that same count, which stay whole on the slab but are arranged anew, and its energy is taken against the layer alone, as its own search arranged it, which needn't be the lowest way. What is added can squeeze the spectators into the rest of a small cell, which can cost more than on a wide face at this coverage. Only a metal atom that is added, bare or in a complex, may bond to spectators, and not if one of its ligands is their like. Any other bond to one counts as another species, and so as another step. Whether such a layer would form, or last at a process's temperature, isn't tested here. Each reactant and product is at its lowest found, in a cell of its own with the whole layer. But H2* was sought by landing the free molecule, so a lower form may lie behind a barrier. A path may pass through such a form, and the values still count from the given one.", "the_layer_alone_in_rev-vdW-DF2": {"copies_by_their_bonds": {"Cl to 2 Ni": 4, "Cl to 1 Ni and 1 Si": 2}}, "search": "The learned potential PET-MAD began 18 scans and 40 guesses with the bonds half made, tried tops in 64 further arrangements of the spectators, and refined the lowest. DFT tried 3 of its lowest paths, and a lower one may exist. Moves between sites, of the spectators too, are taken to be faster than the step.", "known_errors": ["Against 15 barriers of small molecules on Ru, Rh, Ir and NiAl, derived from measurements (three are those of functionals that match molecular beams, one of them RPBE), the mean absolute error was 0.41 eV (46% of the mean size) in rev-vdW-DF2, 0.50 (55%) in r²SCAN+rVV10, 0.35 (39%) in optB88-vdW and 0.16 (18%) in RPBE. On average rev-vdW-DF2 put the 7 from the gas 0.56 eV (77%) too low, the 5 splittings on the surface 0.29 eV (31%) too low and the 3 recombinations 0.28 eV (22%) too high. In rev-vdW-DF2, 29 differences between them of over 0.2 eV (0.87 on average) were 58% off, and 86% had the right sign. So rev-vdW-DF2 missed our pass mark (0.2 eV and 25%, with differences under 50% off and 85% right in sign). RPBE met it. Trends between faces are barely tested. No measured case had a halogen, a precursor or a large ligand, or was on Mo or a silicide.", "That check is of clean faces. Among spectators only two values were checked, water's binding among O on Ru and CO's barrier to burning among O on Rh (with 0.44 of a layer, against the measured 0.5), and the mean absolute error was 0.18 eV (20% of the mean size) in rev-vdW-DF2, 0.33 (37%) in r²SCAN+rVV10, 0.18 (21%) in optB88-vdW and 0.27 (30%) in RPBE. These are too few for a pass.", "A lower arrangement may exist. A fragment that is no step's reactant has seldom had such a start.", "It found one for 1 of the 2 that had none.", "In 14 random cases with no spin in the narrower cells, VASP's r²SCAN+rVV10 gave the saddles' heights over their two ends within 0.008 eV of this program's on average (1.0% of their mean size), and 0.04 eV at worst."], "outcome": "The top is a saddle that was converged on DFT's forces, with a negative curvature along its mode. DFT relaxations from its two sides gave the structures before and after it. Those could stop at 0.05 eV/Å, so either may be a shelf and no true minimum.", "top_above_the_reactants_eV": {"covered": {"rev-vdW-DF2": 1.06, "r²SCAN+rVV10": 1.2, "optB88-vdW": 1.1, "RPBE": 1.02, "range": "0.18 eV, 16% of their mean size (0.14 eV without RPBE)"}}, "top_above_the_products_eV": {"covered": {"rev-vdW-DF2": 0.6, "r²SCAN+rVV10": 0.64, "optB88-vdW": 0.64, "RPBE": 0.72, "range": "0.12 eV, 18% of their mean size (0.04 eV without RPBE)"}}, "reaction_energy_eV": {"covered": {"rev-vdW-DF2": 0.46, "r²SCAN+rVV10": 0.56, "optB88-vdW": 0.46, "RPBE": 0.3, "range": "0.26 eV, 58% of their mean size (0.10 eV without RPBE)", "signs": "agree"}}, "rates": {"about": "By transition-state theory, at kT/h over the highest in free energy of the top and the two sides, with no tunnelling, diffusion or count of equivalent paths. Where two fragments meet, a constant is per site, and is to be multiplied by both coverages. The adsorbate's atoms vibrate harmonically on a rigid slab, with imaginary modes and those under 50 cm⁻¹ raised to that, which understates the entropy of what is loosely bound. They leave out the layer's own vibrations and the entropy of its arrangements.", "°C": [200, 300, 400], "forward": {"rev-vdW-DF2_zero_point_change_to_the_top_eV": -0.13, "rev-vdW-DF2_prefactor_over_the_top_at_300_°C_per_s": "3.4e+12", "log10_rate_constant_per_s": {"rev-vdW-DF2": [2.6, 4.4, 5.6], "r²SCAN+rVV10": [1.1, 3.1, 4.5], "optB88-vdW": [2.2, 4.0, 5.3], "RPBE": [3.1, 4.7, 5.9], "range": [2.0, 1.6, 1.4], "range_without_RPBE": [1.5, 1.3, 1.1]}}, "backward": {"rev-vdW-DF2_zero_point_change_to_the_top_eV": -0.1, "rev-vdW-DF2_prefactor_over_the_top_at_300_°C_per_s": "5.0e+12", "log10_rate_constant_per_s": {"rev-vdW-DF2": [7.3, 8.3, 9.0], "r²SCAN+rVV10": [6.9, 7.9, 8.7], "optB88-vdW": [6.9, 7.9, 8.7], "RPBE": [6.1, 7.3, 8.1], "range": [1.2, 1.0, 0.9], "range_without_RPBE": [0.4, 0.4, 0.3]}}}, "in_rev-vdW-DF2": {"apart": {"H2*": "H to 1 Ni (×2)", "Cl*": "Cl to 2 Ni", "HCl*": "Cl to 1 Ni", "H*": "H to 2 Ni"}, "along_the_path": {"before": {"eV_against_the_top_on_the_structures_mesh": -0.74, "parting_H1–H2_Å": 0.85, "forming_H2–Cl3_Å": 3.7, "bonded": "H to 1 Ni (×2); Cl to 2 Ni"}, "top": {"eV_against_the_top_on_the_structures_mesh": 0.0, "parting_H1–H2_Å": 1.17, "forming_H2–Cl3_Å": 1.53, "bonded": "H to 2 Ni; Cl to 2 Ni"}, "after": {"eV_against_the_top_on_the_structures_mesh": -0.13, "parting_H1–H2_Å": 2.37, "forming_H2–Cl3_Å": 1.31, "bonded": "H to 2 Ni"}}, "at_the_top": {"bonds_to_the_slab_Å": {"H1–Ni(s)": [1.75, 1.75], "Cl3–Ni(s)": [2.45, 2.5]}, "own_bonds_Å": {"H2–Cl3": 1.53}, "bader_charge_e": -0.34, "bader_charges_e": {"H1": -0.26, "H2": 0.29, "Cl3": -0.38}, "work_function_eV": {"the_layer_alone": 5.86, "with_it": 5.6}, "wavenumbers_cm-1": "826i 90 119 194 499 813 845 936 1254", "to_the_nearest_spectators_Å": ["H1–Cl(l) 3.25", "Cl3–Cl(l) 3.57", "Cl3–Cl(l) 3.58"]}}, "notes": ["The clean face's top is no saddle."], "notes_on_the_results": {"doubts": ["In rev-vdW-DF2 2 of 5 starts of HCl* didn't stay as they were. The lowest of those bonded to a spectator, or changed or pushed off one, 0.16 eV above the given state."]}, "run_times": ["a search for a fragment's layers with the learned potential PET-MAD (86 atoms): 2,637 s on 16 vCPUs (AMD EPYC).", "anneals by molecular dynamics, and relaxations with a learned potential, and not DFT (78 atoms): 63 s on one shared H100.", "relaxations with a learned potential, and not DFT (78 atoms): 1 s on one shared H100.", "rev-vdW-DF2 relaxation of a slab in our DFT code, 5 runs (78 atoms): 41 to 76 s each on 16 vCPUs (AMD EPYC).", "rev-vdW-DF2 single point on a slab in our DFT code, with a search for lower electronic states, 3 runs (78 to 81 atoms): 32 to 397 s each on 16 vCPUs (AMD EPYC, Intel Xeon).", "a search for a fragment's poses with the learned potential PET-MAD (74 atoms): 314 s on 16 vCPUs (AMD EPYC).", "a search for a step's saddles with the learned potential PET-MAD, 2 runs (75 to 81 atoms): 1,729 to 1,841 s each on 16 vCPUs (AMD EPYC).", "a search for a fragment's poses among spectators with the learned potential PET-MAD (80 atoms): 314 s on 16 vCPUs (AMD EPYC).", "rev-vdW-DF2 search for a saddle and its ends in our DFT code, with the learned potential PET-MAD choosing the steps (81 atoms): 1,171 s on 16 vCPUs (Intel Xeon).", "r²SCAN+rVV10 single point on a slab in our DFT code, with a search for lower electronic states, 2 runs (78 to 81 atoms): 122 to 183 s each on 16 vCPUs (AMD EPYC).", "optB88-vdW single point on a slab in our DFT code, with a search for lower electronic states, 2 runs (78 to 81 atoms): 41 to 66 s each on 16 vCPUs (AMD EPYC).", "RPBE single point on a slab in our DFT code, with a search for lower electronic states, 2 runs (78 to 81 atoms): 43 to 54 s each on 16 vCPUs (AMD EPYC).", "rev-vdW-DF2 force constants of an adsorbate by finite differences in our DFT code (81 atoms): 413 s on 16 vCPUs (Intel Xeon)."]}